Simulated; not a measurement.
{"formula": "Ni2Pd13", "space_group": "P-1", "property": "magnetic moments under pressure", "method": {"name": "r²SCAN, from cells of slightly less and more volume with the shape and atoms relaxed, at 0 K", "program": "dft", "known_error": "In our tests of r²SCAN on three strongly magnetic metals, the net moment's fall with pressure was within 12% of the measured one in two of them, but three times too small in YFe₂, and in 29 crystals whose d ln m/d ln V was 1 or more, another meta-GGA found no magnetic order in half, and typically differed by a factor of two in the rest."}, "notes": ["The remaining notes are on the crystal's structure and ground state.", "r²SCAN can give a metal moments that are too large, or that the real one lacks, and can choose the wrong order."], "values": {"log_moment_slope_with_log_volume": 0.15, "hydrostatic_bulk_modulus_GPa": 180}, "structure": {"cell": {"a": 4.743, "b": 6.704, "c": 7.263, "alpha": 71.64, "beta": 84.21, "gamma": 89.49}, "sites": [["Ni", "2i", 0.0674, 0.1341, 0.6001], ["Pd", "1a", 0, 0, 0], ["Pd", "2i", 0.1373, 0.2579, 0.2095], ["Pd", "2i", 0.1977, 0.4002, 0.7994], ["Pd", "2i", 0.2632, 0.533, 0.4018], ["Pd", "2i", 0.3337, 0.6673, 0.999], ["Pd", "2i", 0.3828, 0.8089, 0.5944], ["Pd", "2i", 0.473, 0.9304, 0.2042]], "relaxed_in": "r²SCAN", "starting_structure": "a calculated one from the Alexandria database"}, "ground_state": {"method": "r²SCAN", "program": "dft", "energy_above_hull_meV_per_atom": 12, "magnetic_order": "ferromagnetic"}, "notes_on_the_results": {"notes": ["With 2% less and more volume (steps of 0.02 in ln V), and the shape and atoms relaxed, in the same magnetic order, the pressure changes by +3.80 and −3.41 GPa, which is a bulk modulus of 180 GPa. Each 1% of volume changes a by 0.34%, b by 0.33% and c by 0.33%, and the angles too.", "The integral of the spin density's size, which is 0.50 μB per atom, changes by −0.32% when squeezed and by +0.28% when stretched, so d ln m/d ln V is 0.15. The net moment changes by −0.014 and +0.012 μB per formula unit."]}, "run_times": {"this_property": ["r²SCAN relaxation in a fixed cell, 11 runs (15 atoms, 432 k-points, spin-polarised): from 1.8 min (2 steps) to 7.1 min (3 steps) on 16 vCPUs, summing to 43 min."]}}